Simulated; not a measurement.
{"material": "amorphous SiO₂/largely crystalline HfO₂ with an oxide layer of 75% Mg and 25% Zr", "family": "dipole layers between amorphous silica and largely crystalline hafnia", "design": {"dopant": "Zr", "codopant": "Mg", "share": 75}, "added_cations_1e14_per_cm2": {"Mg": 5.44, "Zr": 1.81}, "method": "Learned potentials made this structure. NEP89 quenched the two films, and PET-MAD relaxed them, and then, with every mass set to 25 u, melted the middle of the stack at 5000 K, held it at 3200 K for 4.5 ps, cooled it to 1400 K in 9 ps and then to 100 K, and relaxed it. r²SCAN at 500 eV (PAW, Γ point, dipole correction) then relaxed it for up to 12 steps, towards 0.12 eV/Å. Atoms tagged 0 stayed where the potentials put them, and those tagged 2 moved as one body. The undoped stacks' and crystalline oxides' values were calculated beforehand in the DFT code, with the same PAW files. A threshold shift is the vacuum step of a blank, which is the same stack with a layer of HfO₂, less this stack's.", "check_against_measurements": "This method missed its check: for six elements, differences between mean shifts were 0.32 V off, where 0.25 was allowed and predicting no change gives 0.44. That supports a large change's direction, and not its size. The other quantities are unchecked. No measured shift was compared for Zr.", "limits": "There is no silicon channel, gate metal or fixed charge, and the layer was put at the interface by hand. The potentials have no explicit long-range electrostatics. PET-MAD's energies favour large dipoles more than r²SCAN's do, so it probably exaggerates differences between layers. The slab's free faces can set its gap. The melt's height is fixed by an assumed volume for each oxide, which the added thickness mostly repeats.", "note": "This is one small glass. Its step scatters from glass to glass by 0.6 to 1.2 V, depending on the layer, so only the mean of many is a prediction. A state's shares are as the DFT code divides it among the atoms, and another division would give other shares.", "zero_of_the_shifts": "The blank only adds HfO₂ to HfO₂, which should shift nothing, yet its vacuum step lies 0.26 ± 0.05 V from that of the stack with no layer, for an unknown cause. So the zero of these shifts is unsure by about that much, and those from the blank were mostly more negative than the measured ones. This layer's mean shift is negative from the blank and positive from the stack with no layer, so the calculation doesn't show which way it moves a threshold.", "threshold_shift_of_all_cells_V": {"mean": -0.155, "standard_error": 0.074, "cells": 128, "mean_from_the_stack_with_no_layer": 0.11}, "r2SCAN": {"vacuum_step_hafnia_less_silica_eV": -0.827, "slab_gap_eV": 4.359, "highest_filled_state_shares": {"O": 0.96, "Si": 0.0, "Hf": 0.04, "Mg": 0.0, "Zr": 0.0}, "lowest_empty_state_shares": {"O": 0.38, "Si": 0.0, "Hf": 0.61, "Mg": 0.0, "Zr": 0.01}, "threshold_shift_V": 0.03, "largest_force_left_eV_per_angstrom": 0.111, "dopants": {"Mg": {"effective_coordination_number": 4.03, "oxygen_bond_angstrom": 1.996, "share_of_its_oxygens_on_Si": 0.65, "share_of_its_oxygens_on_Hf": 0.47}, "Zr": {"effective_coordination_number": 5.34, "oxygen_bond_angstrom": 2.08, "share_of_its_oxygens_on_Si": 0.3, "share_of_its_oxygens_on_Hf": 0.8}}, "Si_O_Si_bridges": 38, "oxygens_on_one_Si": 20, "O_O_bonds": 0}, "structure_from_the_learned_potentials": {"cell_angstrom": [10.5, 10.5, 28.0], "elements": "O Si O O Si O O O Si O O O Si Si O O Si O O Si Si Si O O O O O O O Si Si O O Si O Si Si O Si O O O O O O O Si O O Si O Si O Si O Si O O O Si O O O Si O O Si Si O O O O O O Hf O O Hf O Hf O Hf O O Hf O O O O O O Hf O O Hf Hf O O Hf O Hf O O O O O O Hf Hf Hf O Hf O Hf Hf O Hf O O O O Hf O O O Hf Hf O O Hf O O O Hf O O Hf O O O Hf O O O O O Mg Mg O O O Mg Zr Zr Mg O O Mg O O O Mg", "tags": "111010011110011110000000011011011100110100001000111110100110100100001011222122221211212122112121111122112111112221121122112212211222121112221221111111111111111111", "positions_angstrom": [[0.518, 8.698, 12.239], [9.609, 9.426, 11.996], [5.96, 6.131, 9.173], [5.727, 4.44, 7.323], [6.585, 2.015, 13.076], [9.86, 3.636, 5.923], [4.069, 10.345, 7.662], [7.411, 7.885, 10.451], [1.751, 9.402, 15.641], [6.879, 3.805, 9.701], [2.976, 7.652, 12.251], [3.89, 1.062, 5.319], [5.192, 7.603, 6.107], [6.051, 2.513, 10.385], [0.717, 4.579, 9.695], [3.184, 5.789, 9.167], [1.542, 5.904, 9.27], [2.062, 2.992, 5.672], [9.553, 6.292, 6.081], [6.739, 4.906, 8.481], [4.602, 10.347, 6.117], [10.162, 10.208, 6.549], [0.714, 2.523, 7.86], [4.682, 3.587, 5.235], [3.867, 2.398, 7.578], [8.452, 8.733, 12.952], [9.616, 0.372, 12.682], [0.279, 1.008, 5.752], [9.382, 2.676, 9.636], [8.413, 8.594, 9.403], [3.622, 2.554, 5.958], [1.203, 6.974, 10.442], [4.92, 3.328, 11.159], [3.741, 8.715, 11.304], [6.201, 0.14, 6.284], [4.479, 6.776, 8.951], [1.392, 7.366, 12.012], [0.722, 1.064, 10.169], [4.22, 1.172, 8.604], [3.226, 1.451, 9.801], [7.399, 4.626, 5.347], [4.439, 8.884, 5.409], [8.222, 4.952, 7.794], [5.248, 6.187, 5.313], [5.695, 1.422, 9.233], [1.017, 6.368, 7.789], [5.783, 4.693, 5.731], [9.318, 7.638, 8.417], [8.96, 4.941, 11.26], [3.773, 3.088, 15.62], [2.273, 1.476, 12.262], [2.174, 0.795, 10.803], [0.206, 3.371, 11.973], [8.778, 4.847, 6.248], [4.973, 9.332, 12.14], [7.301, 9.563, 6.787], [8.658, 9.953, 6.008], [1.002, 6.283, 13.114], [6.832, 3.592, 13.277], [10.303, 7.266, 7.173], [7.023, 1.761, 11.496], [10.142, 0.188, 8.103], [4.367, 7.405, 7.478], [10.022, 3.889, 10.596], [7.586, 9.566, 8.39], [0.325, 8.695, 6.519], [10.347, 1.604, 8.871], [0.586, 2.57, 6.244], [7.78, 6.19, 15.671], [6.732, 8.081, 6.384], [9.331, 9.478, 10.407], [4.418, 7.956, 10.047], [8.805, 9.329, 20.75], [5.306, 6.606, 20.95], [1.806, 8.081, 22.335], [4.658, 1.68, 15.734], [3.548, 1.685, 22.759], [0.052, 0.244, 21.229], [5.299, 4.077, 20.753], [0.052, 5.493, 21.236], [0.534, 5.688, 19.075], [5.308, 8.08, 22.34], [3.618, 5.181, 19.178], [6.304, 6.232, 12.711], [7.054, 0.242, 21.236], [5.629, 10.021, 16.548], [7.051, 1.682, 22.764], [2.2, 2.766, 15.695], [0.056, 9.376, 22.702], [1.804, 6.606, 20.947], [5.092, 6.409, 15.658], [6.71, 1.502, 16.555], [1.802, 1.357, 20.943], [8.398, 9.025, 16.262], [8.8, 2.829, 22.34], [4.476, 6.188, 17.514], [0.893, 2.604, 17.943], [3.478, 7.854, 18.272], [4.859, 10.381, 14.5], [4.278, 3.986, 16.924], [1.8, 2.828, 22.337], [7.059, 9.376, 22.713], [0.164, 4.664, 14.898], [6.012, 7.622, 17.835], [3.555, 6.936, 22.759], [3.659, 0.057, 19.12], [3.172, 2.571, 18.958], [4.976, 3.379, 18.84], [0.18, 3.085, 16.015], [7.711, 4.77, 17.01], [0.052, 1.682, 22.76], [3.553, 5.493, 21.234], [8.804, 6.607, 20.948], [1.871, 0.943, 18.56], [1.843, 4.238, 18.602], [8.802, 1.359, 20.947], [1.425, 7.34, 18.133], [10.211, 8.254, 18.228], [3.558, 9.379, 22.711], [0.057, 6.934, 22.764], [8.643, 0.891, 16.792], [8.967, 9.794, 18.243], [5.311, 9.327, 20.754], [5.304, 1.355, 20.95], [6.209, 5.066, 18.393], [8.806, 8.08, 22.337], [7.053, 5.492, 21.238], [3.07, 9.677, 14.726], [1.598, 7.829, 16.069], [3.553, 0.243, 21.233], [7.043, 4.125, 22.714], [1.81, 9.328, 20.75], [5.043, 1.417, 13.159], [5.3, 2.83, 22.339], [7.061, 10.067, 18.97], [0.017, 0.312, 19.11], [5.174, 9.353, 18.548], [8.794, 4.079, 20.756], [7.057, 6.932, 22.765], [1.8, 4.077, 20.753], [6.633, 8.082, 12.284], [0.045, 4.124, 22.71], [3.548, 4.128, 22.711], [6.313, 2.084, 18.354], [1.872, 10.287, 16.992], [2.173, 5.642, 17.073], [3.744, 2.789, 12.577], [5.767, 5.026, 14.286], [7.171, 1.023, 14.312], [2.618, 9.741, 10.792], [6.134, 8.796, 14.263], [7.034, 4.751, 11.639], [9.081, 10.498, 14.784], [6.755, 7.874, 15.932], [0.426, 1.744, 12.908], [10.007, 1.842, 14.677], [4.07, 3.896, 14.238], [10.128, 4.914, 13.048], [9.426, 4.033, 17.277], [6.891, 3.39, 15.949], [0.39, 9.778, 14.892], [1.47, 6.094, 15.085]]}, "structure_after_r2SCAN": {"cell_angstrom": [10.5, 10.5, 28.0], "elements": "O Si O O Si O O O Si O O O Si Si O O Si O O Si Si Si O O O O O O O Si Si O O Si O Si Si O Si O O O O O O O Si O O Si O Si O Si O Si O O O Si O O O Si O O Si Si O O O O O O Hf O O Hf O Hf O Hf O O Hf O O O O O O Hf O O Hf Hf O O Hf O Hf O O O O O O Hf Hf Hf O Hf O Hf Hf O Hf O O O O Hf O O O Hf Hf O O Hf O O O Hf O O Hf O O O Hf O O O O O Mg Mg O O O Mg Zr Zr Mg O O Mg O O O Mg", "tags": "111010011110011110000000011011011100110100001000111110100110100100001011222122221211212122112121111122112111112221121122112212211222121112221221111111111111111111", "positions_angstrom": [[0.541, 8.679, 12.23], [9.634, 9.4, 11.963], [5.952, 6.113, 9.185], [5.727, 4.44, 7.323], [6.623, 1.972, 12.969], [9.86, 3.636, 5.923], [4.069, 10.345, 7.662], [7.41, 7.873, 10.433], [1.79, 9.435, 15.564], [6.92, 3.784, 9.662], [2.969, 7.602, 12.222], [3.89, 1.062, 5.319], [5.192, 7.603, 6.107], [6.09, 2.487, 10.324], [0.762, 4.547, 9.687], [3.19, 5.786, 9.168], [1.547, 5.892, 9.26], [2.062, 2.992, 5.672], [9.553, 6.292, 6.081], [6.739, 4.906, 8.481], [4.602, 10.347, 6.117], [10.162, 10.208, 6.549], [0.714, 2.523, 7.86], [4.682, 3.587, 5.235], [3.867, 2.398, 7.578], [8.484, 8.694, 12.91], [9.634, 0.355, 12.619], [0.279, 1.008, 5.752], [9.393, 2.673, 9.642], [8.412, 8.587, 9.394], [3.622, 2.554, 5.958], [1.182, 6.961, 10.42], [4.966, 3.312, 11.096], [3.736, 8.689, 11.307], [6.201, 0.14, 6.284], [4.479, 6.776, 8.951], [1.382, 7.331, 11.989], [0.744, 1.052, 10.144], [4.22, 1.172, 8.604], [3.258, 1.435, 9.823], [7.399, 4.626, 5.347], [4.439, 8.884, 5.409], [8.222, 4.952, 7.794], [5.248, 6.187, 5.313], [5.718, 1.415, 9.166], [1.017, 6.368, 7.789], [5.783, 4.693, 5.731], [9.318, 7.638, 8.417], [8.99, 4.949, 11.22], [3.744, 3.056, 15.493], [2.286, 1.444, 12.248], [2.182, 0.767, 10.794], [0.22, 3.368, 11.974], [8.778, 4.847, 6.248], [4.963, 9.292, 12.166], [7.301, 9.563, 6.787], [8.658, 9.953, 6.008], [0.973, 6.25, 13.084], [6.926, 3.539, 13.152], [10.303, 7.266, 7.173], [7.055, 1.687, 11.398], [10.142, 0.188, 8.103], [4.367, 7.405, 7.478], [10.055, 3.883, 10.591], [7.586, 9.566, 8.39], [0.325, 8.695, 6.519], [10.347, 1.604, 8.871], [0.586, 2.57, 6.244], [7.998, 6.211, 15.678], [6.732, 8.081, 6.384], [9.36, 9.45, 10.379], [4.442, 7.949, 10.054], [8.862, 9.331, 20.627], [5.363, 6.608, 20.826], [1.864, 8.082, 22.212], [4.646, 1.659, 15.629], [3.605, 1.686, 22.636], [0.109, 0.246, 21.106], [5.356, 4.078, 20.63], [0.11, 5.494, 21.113], [0.596, 5.677, 18.929], [5.365, 8.081, 22.216], [3.698, 5.198, 19.061], [6.37, 6.197, 12.693], [7.111, 0.244, 21.113], [5.705, 10.064, 16.455], [7.108, 1.684, 22.641], [2.166, 2.734, 15.411], [0.113, 9.377, 22.579], [1.861, 6.607, 20.824], [5.278, 6.318, 15.59], [6.718, 1.539, 16.417], [1.859, 1.358, 20.82], [8.497, 9.005, 16.193], [8.857, 2.83, 22.217], [4.52, 6.199, 17.4], [1.044, 2.636, 17.757], [3.535, 7.878, 18.153], [4.907, 10.351, 14.406], [4.166, 3.931, 16.85], [1.857, 2.83, 22.213], [7.116, 9.377, 22.589], [0.076, 4.709, 14.929], [6.06, 7.635, 17.735], [3.612, 6.938, 22.636], [3.722, 0.074, 19.0], [3.231, 2.578, 18.946], [5.022, 3.368, 18.736], [0.15, 3.059, 15.923], [7.715, 4.731, 16.91], [0.109, 1.683, 22.637], [3.61, 5.494, 21.111], [8.862, 6.608, 20.825], [1.933, 0.976, 18.475], [1.952, 4.263, 18.47], [8.86, 1.361, 20.824], [1.476, 7.377, 18.057], [10.277, 8.295, 18.199], [3.615, 9.38, 22.587], [0.114, 6.935, 22.64], [8.628, 0.874, 16.671], [9.015, 9.825, 18.159], [5.368, 9.328, 20.631], [5.361, 1.357, 20.827], [6.219, 5.059, 18.265], [8.864, 8.081, 22.214], [7.11, 5.493, 21.114], [3.134, 9.62, 14.666], [1.563, 7.874, 15.99], [3.61, 0.244, 21.11], [7.1, 4.126, 22.59], [1.867, 9.329, 20.626], [5.077, 1.391, 13.058], [5.357, 2.832, 22.215], [7.115, 10.085, 18.885], [0.06, 0.375, 18.986], [5.23, 9.374, 18.426], [8.851, 4.08, 20.632], [7.114, 6.934, 22.641], [1.857, 4.079, 20.63], [6.654, 8.046, 12.277], [0.102, 4.126, 22.587], [3.606, 4.129, 22.588], [6.398, 2.126, 18.223], [1.941, 10.3, 16.921], [2.25, 5.702, 16.952], [3.764, 2.768, 12.498], [5.848, 4.89, 14.245], [7.182, 0.997, 14.218], [2.623, 9.713, 10.779], [6.217, 8.777, 14.226], [7.068, 4.752, 11.57], [9.092, 10.476, 14.715], [6.874, 7.828, 15.873], [0.453, 1.73, 12.901], [9.91, 1.878, 14.584], [4.125, 3.87, 14.138], [10.079, 4.892, 13.052], [9.29, 3.755, 17.232], [6.789, 3.464, 15.777], [0.465, 9.91, 14.809], [1.402, 6.121, 15.06]]}, "run_times": ["melt and quench of 2 cells with the learned potential PET-MAD, 64 runs (162 atoms): 2,016 to 4,498 s each on 4 vCPUs (AMD EPYC, Intel Xeon).", "r²SCAN relaxation, 128 runs (162 atoms): 100 to 1,011 s each on 16 vCPUs (AMD EPYC, Intel Xeon).", "HSE06 single point, 4 runs (162 atoms): 415 to 846 s each on 16 vCPUs (AMD EPYC, Intel Xeon)."]}